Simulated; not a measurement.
{"formula": "Co5Si2B", "space_group": "I4/mcm", "property": "magnetic moments under pressure", "method": {"name": "r²SCAN, from cells of slightly less and more volume with the shape and atoms relaxed, at 0 K", "program": "dft", "known_error": "In our tests of r²SCAN on three strongly magnetic metals, the net moment's fall with pressure was within 12% of the measured one in two of them, but three times too small in YFe₂, and in 29 crystals whose d ln m/d ln V was 1 or more, another meta-GGA found no magnetic order in half, and typically differed by a factor of two in the rest."}, "notes": ["The remaining notes are on the crystal's structure and ground state.", "r²SCAN puts the magnetic metals Cr, Fe and Co too low in energy beside many of their compounds, so one that has been made can seem unstable, most of all where that element is among its competing phases.", "r²SCAN can give a metal moments that are too large, or that the real one lacks, and can choose the wrong order."], "caution": "Some of these results are doubtful; see the notes after them.", "structure": {"cell": {"a": 8.551, "c": 4.343}, "sites": [["Co", "4b", 0, 0.5, 0.25], ["Co", "16k", 0.0732, 0.2052, 0], ["Si", "8h", 0.1684, 0.6684, 0], ["B", "4a", 0, 0, 0.25]], "relaxed_in": "r²SCAN", "starting_structure": "a calculated one from the Open Quantum Materials Database"}, "values": {"log_moment_slope_with_log_volume": 1.15, "hydrostatic_bulk_modulus_GPa": 235}, "ground_state": {"method": "r²SCAN", "program": "dft", "energy_above_hull_meV_per_atom": 27, "magnetic_order": "ferromagnetic"}, "notes_on_the_results": {"notes": ["With 2% less and more volume (steps of 0.02 in ln V), and the shape and atoms relaxed, in the same magnetic order, the pressure changes by +4.91 and −4.49 GPa, which is a bulk modulus of 235 GPa. Each 1% of volume changes a by 0.30% and c by 0.40%.", "The integral of the spin density's size, which is 0.78 μB per atom, changes by −2.40% when squeezed and by +2.19% when stretched, so d ln m/d ln V is 1.15. The net moment changes by −0.105 and +0.090 μB per formula unit.", "Its elastic constants didn't settle whether the structure is mechanically stable, and these results are for it with its symmetry kept."]}, "run_times": {"this_property": ["r²SCAN relaxation in a fixed cell, 5 runs (16 atoms, 648 k-points, spin-polarised): from 22 s (1 step) to 46 s (3 steps) on 16 vCPUs (AMD EPYC), summing to 2.8 min."]}}